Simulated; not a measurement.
{"formula": "Pb3ZrTi2O9", "space_group": "Cm", "property": "infrared spectrum", "method": {"name": "r²SCAN, from the harmonic vibrations at Γ and the Born charges", "program": "dft", "known_error": "In our tests of r²SCAN on 200 measured infrared and Raman lines of 41 crystals, half of the frequencies were within 1.6% and nine in ten within 7%, soft ones worst, but no intensity was compared with a measurement."}, "notes": ["By symmetry, the optical modes are 25A′ + 17A″, seen in both Raman and infrared spectra.", "Only a few kinds of bond are examined in naming a mode's motion, so it may also stretch others.", "The lines are at their harmonic, transverse frequencies. Stability away from Γ wasn't calculated. Intensities are areas, averaged over directions and for a mole of the formula as it's written. A relative one has the largest as 100. Brackets give the direction of the field that is absorbed. Only the main shares of the kinetic energy are given.", "r²SCAN can greatly overstate the polar distortion of a salt of Pb or Bi, and the frequencies and the static permittivity may then be well off.", "The values leave out spin–orbit coupling.", "The remaining notes are on the crystal's structure and ground state.", "The gap in r²SCAN is typically 20 to 30% too narrow, by our tests."], "structure": {"cell": {"a": 10.276, "b": 5.604, "c": 7.035, "beta": 94.12}, "sites": [["Pb", "2a", 0, 0, 0], ["Pb", "2a", 0.3231, 0, 0.6337], ["Pb", "2a", 0.6577, 0, 0.3081], ["Zr", "2a", 0.6818, 0, 0.8039], ["Ti", "2a", 0.0066, 0, 0.4733], ["Ti", "2a", 0.3522, 0, 0.1323], ["O", "2a", 0.2168, 0, 0.275], ["O", "2a", 0.5385, 0, 0.9697], ["O", "2a", 0.8699, 0, 0.6121], ["O", "4b", 0.1232, 0.2377, 0.6052], ["O", "4b", 0.2997, 0.2449, 0.9496], ["O", "4b", 0.4615, 0.2527, 0.2828]], "relaxed_in": "r²SCAN", "starting_structure": "a calculated one from the Alexandria database"}, "values": {"infrared_active_lines": 42, "strongest_line_cm-1": 208, "its_intensity_km_per_mol": 3430, "total_intensity_km_per_mol": 22590, "highest_polar_longitudinal_frequency_cm-1": 821, "lines": [{"frequency_cm-1": 34, "symmetry": "A′ (⊥ b)", "relative_intensity": 14, "raman_active": true, "kinetic_energy": "Pb 81%"}, {"frequency_cm-1": 49, "symmetry": "A″ (∥ b)", "relative_intensity": 12, "raman_active": true, "kinetic_energy": "Pb 82%"}, {"frequency_cm-1": 56, "symmetry": "A″ (∥ b)", "relative_intensity": 3, "raman_active": true, "kinetic_energy": "Pb 90%"}, {"frequency_cm-1": 64, "symmetry": "A′ (⊥ b)", "relative_intensity": 2, "raman_active": true, "kinetic_energy": "Pb 87%"}, {"frequency_cm-1": 69, "symmetry": "A′ (⊥ b)", "relative_intensity": 8, "raman_active": true, "kinetic_energy": "Pb 83%"}, {"frequency_cm-1": 72, "symmetry": "A″ (∥ b)", "relative_intensity": 29, "raman_active": true, "kinetic_energy": "Pb 49%, O 37%"}, {"frequency_cm-1": 78, "symmetry": "A′ (⊥ b)", "relative_intensity": 0, "raman_active": true, "kinetic_energy": "Pb 92%"}, {"frequency_cm-1": 88, "symmetry": "A′ (⊥ b)", "relative_intensity": 17, "raman_active": true, "kinetic_energy": "Pb 60%, O 24%"}, {"frequency_cm-1": 131, "symmetry": "A″ (∥ b)", "relative_intensity": 0, "raman_active": true, "kinetic_energy": "O 92%"}, {"frequency_cm-1": 142, "symmetry": "A′ (⊥ b)", "relative_intensity": 4, "raman_active": true, "kinetic_energy": "O 48%, Zr 28%, Pb 22%"}, {"frequency_cm-1": 146, "symmetry": "A″ (∥ b)", "relative_intensity": 0, "raman_active": true, "kinetic_energy": "O 94%"}, {"frequency_cm-1": 154, "symmetry": "A′ (⊥ b)", "relative_intensity": 1, "raman_active": true, "kinetic_energy": "O 68%, Ti 21%"}, {"frequency_cm-1": 160, "symmetry": "A′ (⊥ b)", "relative_intensity": 15, "raman_active": true, "kinetic_energy": "O 54%, Pb 23%, Ti 22%"}, {"frequency_cm-1": 181, "symmetry": "A″ (∥ b)", "relative_intensity": 1, "raman_active": true, "kinetic_energy": "O 98%"}, {"frequency_cm-1": 199, "symmetry": "A″ (∥ b)", "relative_intensity": 10, "raman_active": true, "kinetic_energy": "O 91%"}, {"frequency_cm-1": 208, "symmetry": "A″ (∥ b)", "relative_intensity": 100, "raman_active": true, "kinetic_energy": "O 50%, Zr 30%, Ti 18%"}, {"frequency_cm-1": 212, "symmetry": "A′ (⊥ b)", "relative_intensity": 30, "raman_active": true, "kinetic_energy": "Zr 52%, O 35%"}, {"frequency_cm-1": 219, "symmetry": "A′ (⊥ b)", "relative_intensity": 70, "raman_active": true, "kinetic_energy": "O 55%, Zr 25%, Ti 18%"}, {"frequency_cm-1": 241, "symmetry": "A′ (⊥ b)", "relative_intensity": 25, "raman_active": true, "kinetic_energy": "O 59%, Ti 36%"}, {"frequency_cm-1": 256, "symmetry": "A″ (∥ b)", "relative_intensity": 0, "raman_active": true, "kinetic_energy": "O 95%"}, {"frequency_cm-1": 269, "symmetry": "A′ (⊥ b)", "relative_intensity": 0, "raman_active": true, "kinetic_energy": "O 93%"}, {"frequency_cm-1": 286, "symmetry": "A″ (∥ b)", "relative_intensity": 2, "raman_active": true, "kinetic_energy": "O 96%"}, {"frequency_cm-1": 297, "symmetry": "A″ (∥ b)", "relative_intensity": 5, "raman_active": true, "kinetic_energy": "O 65%, Ti 19%"}, {"frequency_cm-1": 306, "symmetry": "A″ (∥ b)", "relative_intensity": 2, "raman_active": true, "kinetic_energy": "O 49%, Ti 39%"}, {"frequency_cm-1": 314, "symmetry": "A′ (⊥ b)", "relative_intensity": 13, "raman_active": true, "kinetic_energy": "Ti 52%, O 25%, Zr 20%"}, {"frequency_cm-1": 320, "symmetry": "A′ (⊥ b)", "relative_intensity": 5, "raman_active": true, "kinetic_energy": "Ti 48%, O 42%"}, {"frequency_cm-1": 328, "symmetry": "A″ (∥ b)", "relative_intensity": 9, "raman_active": true, "kinetic_energy": "O 69%, Ti 22%"}, {"frequency_cm-1": 352, "symmetry": "A′ (⊥ b)", "relative_intensity": 17, "raman_active": true, "kinetic_energy": "O 87%"}, {"frequency_cm-1": 355, "symmetry": "A′ (⊥ b)", "relative_intensity": 35, "raman_active": true, "kinetic_energy": "O 69%, Ti 30%"}, {"frequency_cm-1": 364, "symmetry": "A″ (∥ b)", "relative_intensity": 3, "raman_active": true, "kinetic_energy": "Ti 54%, O 46%"}, {"frequency_cm-1": 372, "symmetry": "A′ (⊥ b)", "relative_intensity": 16, "raman_active": true, "kinetic_energy": "O 79%, Ti 19%"}, {"frequency_cm-1": 412, "symmetry": "A′ (⊥ b)", "relative_intensity": 2, "raman_active": true, "kinetic_energy": "O 82%, Ti 17%"}, {"frequency_cm-1": 431, "symmetry": "A′ (⊥ b)", "relative_intensity": 2, "raman_active": true, "kinetic_energy": "O 91%"}, {"frequency_cm-1": 461, "symmetry": "A″ (∥ b)", "relative_intensity": 0, "raman_active": true, "kinetic_energy": "O 91%", "motion": "stretches Ti–O"}, {"frequency_cm-1": 505, "symmetry": "A′ (⊥ b)", "relative_intensity": 54, "raman_active": true, "kinetic_energy": "O 96%", "motion": "stretches Ti–O"}, {"frequency_cm-1": 509, "symmetry": "A″ (∥ b)", "relative_intensity": 32, "raman_active": true, "kinetic_energy": "O 97%", "motion": "stretches Ti–O"}, {"frequency_cm-1": 519, "symmetry": "A″ (∥ b)", "relative_intensity": 24, "raman_active": true, "kinetic_energy": "O 98%", "motion": "stretches Ti–O"}, {"frequency_cm-1": 593, "symmetry": "A′ (⊥ b)", "relative_intensity": 23, "raman_active": true, "kinetic_energy": "O 88%"}, {"frequency_cm-1": 636, "symmetry": "A′ (⊥ b)", "relative_intensity": 2, "raman_active": true, "kinetic_energy": "O 78%, Ti 21%", "motion": "stretches Ti–O"}, {"frequency_cm-1": 657, "symmetry": "A′ (⊥ b)", "relative_intensity": 65, "raman_active": true, "kinetic_energy": "O 81%, Ti 19%", "motion": "stretches Ti–O"}, {"frequency_cm-1": 789, "symmetry": "A′ (⊥ b)", "relative_intensity": 0, "raman_active": true, "kinetic_energy": "O 91%", "motion": "stretches Ti–O"}, {"frequency_cm-1": 808, "symmetry": "A′ (⊥ b)", "relative_intensity": 3, "raman_active": true, "kinetic_energy": "O 91%", "motion": "stretches Ti–O"}]}, "ground_state": {"method": "r²SCAN", "program": "dft", "energy_above_hull_meV_per_atom": 20, "magnetic_order": "none"}, "notes_on_the_results": {"notes": ["The Born charges, as means over directions and each element's atoms, are 3.53 for Pb, 5.93 for Zr, 5.44 for Ti and −3.05 for O. A line's dipole needn't follow from the mean Born charges, since their principal values run from −4.82 to −1.88 for O."]}, "run_times": {"this_property": ["r²SCAN DFPT Γ-point phonons, permittivity and Born charges with their ground state (15 atoms, 48 k-points, further k-points of its own for the field's response): 48 s on 16 vCPUs (AMD EPYC).", "r²SCAN DFPT Γ-point phonons with their ground state (15 atoms, 240 k-points): 1.9 min on 16 vCPUs (AMD EPYC).", "Together these used 44 vCPU-minutes."]}}